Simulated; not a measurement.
{"formula": "Fe3Sn2S2", "space_group": "R-3m", "property": "magnetocrystalline anisotropy and orbital moments", "method": {"name": "r²SCAN with spin–orbit coupling, in the projected form, by second variation, summed by tetrahedra, without the spins' canting", "program": "dft", "known_error": "On 20 ferromagnetic metals in our tests, given their measured structures and orders, it had the measured easy direction for 16 and the anisotropy constant within a factor of two for 10, but another order can reverse its sign. r²SCAN has no unique form for spins that can tilt. On 60 random magnets with small cells, in the DFT code but with smearing, older PAW data and coarser k-meshes, the spin–orbit part in its multicollinear form, which we trust less, differed from the projected form's by a median of 21%, and had the other sign for 6."}, "notes": ["The anisotropy is for 0 K, and includes the dipolar energy. We haven't tested the orbital moments against measurements.", "An element's sites are numbered as they come in the structure.", "The remaining notes are on the crystal's structure and ground state.", "r²SCAN can give a metal moments that are too large, or that the real one lacks, and can choose the wrong order.", "r²SCAN puts the magnetic metals Cr, Fe and Co too low in energy beside many of their compounds, so this crystal's energy above the hull may be too high."], "structure": {"cell": {"a": 5.5, "c": 13.636}, "sites": [["Fe", "9d", 0.5, 0, 0.5], ["Sn", "3a", 0, 0, 0], ["Sn", "3b", 0, 0, 0.5], ["S", "6c", 0, 0, 0.2839]], "relaxed_in": "r²SCAN", "starting_structure": "a calculated one from the Alexandria database"}, "values": {"anisotropy_constant_MJ_per_m3": -0.15, "anisotropy_energy_meV_per_magnetic_atom": -0.037, "easy_plane_at_right_angles_to": "c", "direction_is_clear_of_the_k_point_error": true, "field_that_turns_it_out_of_the_plane_T": 0.53, "spin_magnetisation_T": 0.71, "orbital_moments_μB": {"spins along c": {"Fe": 0.064, "Sn1": -0.007, "Sn2": 0.002}, "spins along a": {"Fe": 0.062, "Sn1": -0.003, "Sn2": -0.004}}}, "ground_state": {"method": "r²SCAN", "program": "dft", "energy_above_hull_meV_per_atom": 111, "magnetic_order": "ferromagnetic"}, "notes_on_the_results": {"notes": ["Spin–orbit coupling is added to the collinear state by second variation. In r²SCAN the spin moments within atomic spheres are Fe 2.52, Sn1 −0.07, Sn2 −0.08 μB.", "The spins lie in the plane at right angles to c. Along c they cost 0.0372 meV per magnetic atom more, so K = −0.150 MJ/m³, to within about 0.033 from the k-points and how they are summed.", "In meV per magnetic atom, the energy along a less that along c is made of −0.0085 from spin–orbit coupling in second variation with smearing, +0.0111 from removing the smearing and −0.0398 from the dipolar fields between the atoms (without a sample's shape). Half the change in each element's spin–orbit energy is Fe +0.0067, Sn −0.0069, S −0.0077. That splits what two elements cause together equally between them, and would add up to the first part if second order were exact. The shares leave out what removing the smearing adds, so they are at best a rough guide to which element causes the anisotropy.", "Orbital moments are means over a site's atoms, projected on orthogonalised (Löwdin) atomic orbitals, in second variation, and positive where parallel to the atom's spin.", "As a magnet it has no easy axis, and so no magnetic hardness.", "The dipolar part is summed over the spin density of the run without spin–orbit coupling. It leaves out each atom's field on itself, taking an atom to be all the points that lie nearest to it. With touching spheres as the atoms, it would be −0.0386 meV per magnetic atom, in place of −0.0398.", "In its projected form, r²SCAN sees the spin density only along the direction that is being tested, so a tilt of the spins away from that direction has no exchange field. Symmetry lets the spins cant when they lie along some of these directions. The projected form leaves out the energy of that canting, which can exceed the whole anisotropy, and reverse its sign.", "The finest k-mesh has 2,744 points. The directions' energies are summed on it by tetrahedra, which have no smearing but converge more slowly with the k-mesh. The density, the spin and orbital moments and the elements' shares have a Gaussian smearing of 0.1 eV. The PAW data and the cutoff, of 561 eV, are the defaults of the DFT code."]}, "run_times": {"this_property": ["r²SCAN single point (7 atoms, 7×7×7 k-mesh, spin-polarised): 14 s on 4 vCPUs (Intel Xeon).", "NumPy and SciPy, dipolar sum over the spin density: 4 s on 4 vCPUs (Intel Xeon).", "r²SCAN single point with force-theorem magnetic anisotropy, continued from the converged state (7 atoms, 7×7×7 k-mesh, 14×14×14 k-mesh for the non-self-consistent bands, spin-polarised): 2.0 min on 4 vCPUs (Intel Xeon).", "Together these used 9.1 vCPU-minutes."]}}